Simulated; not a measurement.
{"formula": "V2Ir3Ga", "space_group": "P4/mmm", "property": "orbital make-up of the electronic states", "method": {"name": "r²SCAN, with Löwdin's projections of the states", "program": "our DFT code", "known_error": "In our tests on 61 crystals, our DFT code and VASP agreed within 0.05 eV on a centre and 1 point on a share nine times in ten, but another choice of orbitals often changes a share by 10 to 60% of itself, and typically moves a centre by 0.1 eV, or by 0.3 for an early metal's d and 0.7 for a metal's p."}, "notes": ["Our DFT code projects the states on free atoms' orbitals, made orthogonal by Löwdin's method, and our own script averages over energy, so counts and shares are approximate.", "A shell's centre is the mean energy of the middle 80% of its filled states, over all its element's atoms, and its marks are the means around their 10% and 90% points. Its count includes its share of the bonds, so a formally empty shell has one too.", "Energies are from the Fermi level, and states are counted down to −12 eV, or −17 for V 3d, Ga 4s and Ga 4p. A shell may have gaps between its marks, so its centre is a mean and needn't be a level. Weight in a distant band can pull a mark far out, and the centre too.", "Densities of states are of both spins, and are converged to about 5%, except beside narrow peaks and in dips. Those at the Fermi level are averaged over about 0.1 eV, so beside a steep edge they take in its tail.", "The rest of the states lies in shells that aren't named, such as most elements' outer s, or in no orbital, as between the atoms. Most metals' empty p shells aren't projected on, so their neighbours' counts and shares take in part of that weight.", "These states are calculated without spin–orbit coupling, which would split Ir 5d.", "The remaining notes are on the crystal's structure and ground state.", "r²SCAN can give a metal moments that are too large, or that the real one lacks, and can choose the wrong order."], "caution": "The crystal's structure or ground state is in some doubt; see the notes after the results.", "structure": {"cell": {"a": 2.802, "c": 10.545}, "sites": [["V", "2g", 0, 0, 0.1699], ["Ir", "1c", 0.5, 0.5, 0], ["Ir", "2h", 0.5, 0.5, 0.3334], ["Ga", "1b", 0, 0, 0.5]], "relaxed_in": "r²SCAN", "starting_structure": "a calculated one from the Alexandria database"}, "values": {"filled_shells": {"V 3d": {"electrons_per_atom": 3.8, "centre_eV": -2.46, "lower_mark_eV": -5.3, "upper_mark_eV": -0.4}, "Ir 5d": {"electrons_per_atom": 8.0, "centre_eV": -3.56, "lower_mark_eV": -5.8, "upper_mark_eV": -1.3}, "Ga 4s": {"electrons_per_atom": 1.0, "centre_eV": -8.29, "lower_mark_eV": -11.4, "upper_mark_eV": -3.1}, "Ga 4p": {"electrons_per_atom": 2.3, "centre_eV": -5.22, "lower_mark_eV": -9.5, "upper_mark_eV": -1.4}}, "states_at_the_fermi_level_per_eV_per_atom": 0.58, "mean_states_per_eV_per_atom_in_ranges_from_the_fermi_level": {"−1.5 to 0 eV": 0.72, "−0.3 to 0 eV": 0.5, "0 to 0.3 eV": 0.72, "0 to 1.5 eV": 0.94}, "shares_at_the_fermi_level_percent": {"V 3d": 62, "Ir 5d": 28, "Ga 4p": 2, "Ga 4s": 1, "the rest": 8}, "states_at_the_fermi_level_per_eV_per_atom_of_its_element": {"V 3d": 1.08, "Ir 5d": 0.32, "Ga 4s": 0.022, "Ga 4p": 0.08}}, "ground_state": {"method": "r²SCAN", "program": "our DFT code", "energy_above_hull_meV_per_atom": 23, "magnetic_order": "antiferromagnetic"}, "notes_on_the_results": {"notes": ["Within 1.5 eV of the Fermi level the density of states, per eV and atom and averaged over about 0.1 eV, is highest (1.51) at the upper end of that range. Within 1.5 eV of the Fermi level it is lowest (0.49) at −0.20 eV.", "The remaining notes are on the crystal's structure and ground state.", "In its magnetic order, a distortion shifts atoms by up to 0.03 Å, which is averaged out in the structure that is given."]}, "run_times": {"this_property": ["Our DFT code, r²SCAN single point with density of states (24 atoms, 208 k-points, 966-point k-mesh for the density of states, spin-polarised): 2.7 min on 16 vCPUs (AMD EPYC)."]}}